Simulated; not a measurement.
{"reaction": "Ge(NMe2)(OiPr)3 → Ge(OiPr)3 + NMe2", "what": "Loss of NMe2 from (dimethylamino)triisopropoxygermane as a radical, in the gas", "ligands": {"NMe2": "dimethylamido", "OiPr": "isopropoxo"}, "about": "Each species is calculated as one uncharged molecule in vacuum, in its lowest form found, whatever its form in a real solid, liquid or vapour. Molecules are chosen to fill series, and some have never been made.", "series": ["Loss of NMe2 from M(NMe2)(OiPr)3 as a radical, in the gas", "Loss of X from Ge(OiPr)3X as a radical, in the gas", "Loss of NMe2 from Ge(NMe2)Z3 as a radical, in the gas", "Loss of NMe2 from Ge(NMe2)ₙ(OiPr)₄₋ₙ as a radical, in the gas"], "method": {"program": "The DFT code, in Gaussian basis sets, with all electrons and scalar relativity (X2C).", "structures": "Shapes, conformers and spins were searched with the learned potential OrbMol-v2. The lowest few of each spin were then relaxed in PBE0-D3(BJ), which also gave the harmonic vibrations. That used x2c-TZVPPall on C and H, and the energies' basis on other atoms.", "energies": "Single points on those structures, each with a search for lower electronic states, in x2c-TZVPPall (quadruple zeta from K on) with added diffuse functions, and with no counterpoise correction. Open shells are unrestricted, and so is a singlet where that lowers it. Each species has the spin that is lowest in ωB97M-V, which is the main method. ωB97M(2) is a double hybrid.", "thermal_terms": "An ideal gas at 1 bar, of rigid rotors with PBE0-D3(BJ)'s unscaled harmonic vibrations. The entropy of modes under about 100 cm⁻¹ is damped by Grimme's formula. Only one conformer counts, so entropies and free energies of floppy molecules are rough. All the methods share these terms, and the spin–orbit shift.", "charges_and_bond_orders": "Intrinsic charges and spin populations come from the DFT code's own form of intrinsic atomic orbitals, and bond orders are Wiberg–Mayer indices in similar orbitals.", "spin_orbit_coupling": "Only degenerate radicals' first-order lowering is counted, from their PBE0 orbitals, or for a free atom from the DFT code's built-in PBE atom."}, "check_against_measurements": "This reaction counts as unchecked, as the check had too few cases like it. On 36 measured main-group bond enthalpies (nearly all to H, halogens or alkyls, and none of them to Ga or In), ωB97M-V is off by a mean of 10 kJ/mol (3.1%), and passes the marks that were set beforehand.", "check_of_the_search": "Of 139 random reactions that were searched again, with 2.5 times the effort and other random starts, 0 of 263 species and 2 of 32 saddles came out over 4 kJ/mol lower. The largest fall in a barrier was 41 kJ/mol (13%). The reaction enthalpies moved by a mean of 0.1 kJ/mol (0.04%). That leaves out 1 whose repeat hadn't ended.", "products_less_reactants": {"enthalpy_at_298_K_kJ_per_mol": {"ωB97M-V": 319.2, "PBE0-D3(BJ)": 303.1, "r²SCAN-D4": 283.3, "ωB97M(2)": 328.9}, "agreement": "The 4 values agree on its sign. They span 46 kJ/mol, or 14% of ωB97M-V's.", "its_parts_kJ_per_mol": {"ωB97M-V electronic energy": 333.5, "spin–orbit shift": 0.0, "PBE0-D3(BJ) zero-point energy": -17.0, "heating to 298 K": 2.8}, "PBE0-D3(BJ)_entropy_at_298_K_J_per_mol_K": 207, "ωB97M-V_Gibbs_energy_at_1_bar_kJ_per_mol": {"298 K": 257, "500 K": 215, "700 K": 173}, "D3(BJ)_dispersion's_part_of_PBE0's_value_kJ_per_mol": 21.3}, "the_broken_bond_in_PBE0-D3(BJ)": {"ligand": "NMe2", "distances_Å": {"Ge–N": 1.8}, "bond_order": 0.86, "relaxed_force_constant_N_per_m": 354, "ligand's_intrinsic_charge_e": -0.29, "ligand's_Bader_charge_e": -0.51, "electronic_energy_to_part_the_unrelaxed_fragments_kJ_per_mol": 326, "their_relaxation_afterwards_kJ_per_mol": {"the rest": -8, "the ligand": -2}}, "ceilings_on_the_rate": {"method": "A rough ceiling, as no path was searched: the equilibrium constant, times the rate at which the two products would rejoin if every collision of hard spheres 5 Å across did so, and at most kT/h. A barrier to rejoining, a change of spin or the need to line up makes the real rate lower, perhaps by powers of ten. It's the forward rate alone, in the high-pressure limit, so a small molecule at a reactor's pressure can be far slower, and a surface far faster. The rates aren't checked against measurements, and an error of 10 kJ/mol changes one 8-fold at 300 °C. The methods share their entropies, whose error can be tenfold too, and isn't in the spread.", "200 °C": {"log10_of_the_rate_per_s": {"ωB97M-V": -14.6, "PBE0-D3(BJ)": -12.8, "r²SCAN-D4": -10.6, "ωB97M(2)": -15.6}, "spread_across_methods_in_powers_of_ten": 5.0, "in_ωB97M-V": {"set_by": "the products' parting", "ΔH_kJ_per_mol": 318, "log10_of_the_prefactor_of_exp(−ΔH/RT)_per_s": 20.6}}, "300 °C": {"log10_of_the_rate_per_s": {"ωB97M-V": -8.4, "PBE0-D3(BJ)": -7.0, "r²SCAN-D4": -5.2, "ωB97M(2)": -9.3}, "spread_across_methods_in_powers_of_ten": 4.2, "in_ωB97M-V": {"set_by": "the products' parting", "ΔH_kJ_per_mol": 317, "log10_of_the_prefactor_of_exp(−ΔH/RT)_per_s": 20.5}}, "400 °C": {"log10_of_the_rate_per_s": {"ωB97M-V": -4.2, "PBE0-D3(BJ)": -2.9, "r²SCAN-D4": -1.4, "ωB97M(2)": -4.9}, "spread_across_methods_in_powers_of_ten": 3.5, "in_ωB97M-V": {"set_by": "the products' parting", "ΔH_kJ_per_mol": 316, "log10_of_the_prefactor_of_exp(−ΔH/RT)_per_s": 20.4}}}, "species": [{"species": "Ge(NMe2)(OiPr)3", "name": "(dimethylamino)triisopropoxygermane", "formula": "C11H27GeNO3", "spin": "singlet", "starts_relaxed": {"by the learned potential": 48, "by DFT, until clearly higher": 2}, "in_PBE0-D3(BJ)": {"bonds_to_the_centre": [{"ligand": "NMe2", "count": 1, "distances_Å": {"Ge–N": 1.8}, "bond_order": 0.86, "relaxed_force_constant_N_per_m": 354, "ligand's_intrinsic_charge_e": -0.29}, {"ligand": "OiPr", "count": 3, "distances_Å": {"Ge–O": 1.758}, "bond_order": 0.77, "relaxed_force_constant_N_per_m": 387, "ligand's_intrinsic_charge_e": -0.43}], "angles_degrees": {"N–Ge–O": [105, 111, 114], "O–Ge–O": [105, 110, 112]}, "centre's_charge_e": {"intrinsic": 1.56, "Bader": 2.42}, "dipole_moment_D": 0.63, "highest_filled_level_eV": -6.43, "orbital_gap_eV": 6.2, "zero_point_energy_kJ_per_mol": 992.9, "entropy_at_298_K_J_per_mol_K": 656, "strongest_harmonic_infrared_bands_[cm⁻¹,km/mol]": [[1000, 194], [1009, 300], [1149, 227], [2983, 176], [3130, 172]], "atoms_Å": "Ge 0.000 0.000 0.000; C 1.987 1.297 -1.503; N 1.270 0.064 -1.274; C 2.075 -1.122 -1.454; H 2.865 1.406 -0.849; H 1.329 2.150 -1.343; H 2.340 1.331 -2.540; H 1.480 -2.018 -1.273; H 2.442 -1.170 -2.486; H 2.948 -1.150 -0.786; C 0.564 -2.504 2.422; C 0.022 -1.098 2.575; C 0.294 -0.521 3.947; O 0.637 -0.234 1.622; H 0.121 -3.173 3.163; H 0.332 -2.894 1.430; H 1.647 -2.504 2.558; H -1.061 -1.123 2.406; H -0.108 0.490 4.027; H -0.163 -1.138 4.723; H 1.370 -0.476 4.128; C -1.424 -1.897 -2.586; C -2.037 -1.323 -1.325; C -3.255 -2.100 -0.874; O -1.093 -1.357 -0.255; H -1.113 -2.930 -2.415; H -0.551 -1.315 -2.888; H -2.146 -1.885 -3.405; H -2.332 -0.283 -1.514; H -2.978 -3.132 -0.652; H -4.019 -2.106 -1.654; H -3.683 -1.657 0.026; C -1.656 3.567 0.799; C -1.517 2.078 1.025; C -2.861 1.400 1.207; O -0.833 1.545 -0.104; H -2.158 4.041 1.645; H -0.675 4.028 0.676; H -2.242 3.757 -0.103; H -0.910 1.910 1.923; H -2.741 0.326 1.363; H -3.388 1.811 2.070; H -3.481 1.547 0.319"}}, {"species": "Ge(OiPr)3", "name": "triisopropoxogermanium", "formula": "C9H21GeO3", "spin": "doublet", "⟨S²⟩_in_ωB97M-V": 0.754, "starts_relaxed": {"by the learned potential": 48, "by DFT, until clearly higher": 2}, "in_PBE0-D3(BJ)": {"bonds_to_the_centre": [{"ligand": "OiPr", "count": 2, "distances_Å": {"Ge–O": 1.776}, "bond_order": 0.84, "relaxed_force_constant_N_per_m": 340, "ligand's_intrinsic_charge_e": -0.38}, {"ligand": "OiPr", "count": 1, "distances_Å": {"Ge–O": 1.788}, "bond_order": 0.83, "relaxed_force_constant_N_per_m": 315, "ligand's_intrinsic_charge_e": -0.38}], "angles_degrees": {"O–Ge–O": [104, 106, 110]}, "centre's_charge_e": {"intrinsic": 1.17, "Bader": 1.79}, "centre's_intrinsic_spin_population": 0.61, "dipole_moment_D": 1.05, "highest_filled_level_eV": -6.24, "orbital_gap_eV": 3.21, "zero_point_energy_kJ_per_mol": 773.1, "entropy_at_298_K_J_per_mol_K": 584, "strongest_harmonic_infrared_bands_[cm⁻¹,km/mol]": [[863, 102], [983, 149], [995, 200], [1143, 312], [3131, 129]], "atoms_Å": "Ge 0.000 0.000 0.000; C -2.980 0.307 1.461; C -1.747 1.066 1.910; C -1.764 1.358 3.395; O -0.562 0.316 1.655; H -3.036 -0.658 1.970; H -3.884 0.874 1.688; H -2.958 0.131 0.383; H -1.692 2.010 1.355; H -1.815 0.427 3.962; H -0.860 1.891 3.690; H -2.629 1.972 3.653; C 0.073 3.325 -2.233; C 0.164 1.819 -2.121; C -0.463 1.115 -3.307; O -0.501 1.452 -0.917; H 0.579 3.674 -3.135; H 0.537 3.801 -1.368; H -0.973 3.636 -2.279; H 1.222 1.534 -2.051; H 0.030 1.406 -4.237; H -0.379 0.031 -3.204; H -1.522 1.371 -3.379; C 2.468 2.009 1.106; C 2.491 0.495 1.179; C 3.896 -0.062 1.116; O 1.773 -0.070 0.078; H 1.444 2.385 1.151; H 3.025 2.443 1.938; H 2.921 2.349 0.172; H 2.019 0.179 2.116; H 4.494 0.312 1.950; H 3.878 -1.151 1.163; H 4.379 0.234 0.183"}}, {"species": "NMe2", "name": "dimethylaminyl radical", "formula": "C2H6N", "smiles": "C[N]C", "spin": "doublet", "⟨S²⟩_in_ωB97M-V": 0.754}], "run_times": ["search over shapes, conformers and spins, with the learned potential OrbMol-v2, 3 runs (9 to 43 atoms): 11 to 669 s each on 4 vCPUs (AMD EPYC).", "PBE0-D3(BJ) relaxations and vibrations, in the DFT code, 2 runs (34 to 43 atoms): 622 to 658 s each on 16 vCPUs (AMD EPYC).", "single points in four functionals, with PBE0's charges and bond orders, in the DFT code, 2 runs (34 to 43 atoms): 179 to 289 s each on 16 vCPUs (AMD EPYC).", "PBE0-D3(BJ) relaxations and vibrations, in the DFT code (9 atoms): 16 s on 4 vCPUs (AMD EPYC).", "single points in four functionals, with PBE0's charges and bond orders, in the DFT code (9 atoms): 31 s on 4 vCPUs (AMD EPYC).", "PBE0-D3(BJ) single points of the two unrelaxed fragments, in the DFT code (34 atoms): 14 s on 16 vCPUs (AMD EPYC)."]}